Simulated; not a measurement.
{"formula": "C16H12CdN6S4", "space_group": "P2_1/c", "property": "relaxed structure and formation energy", "method": {"name": "r²SCAN+rVV10", "program": "dft", "known_error": "On molecular and organic crystals with hydrogen in our tests, none with a Hubbard U, it put 14 formation energies 0.1 eV per atom below their measured enthalpies, and made volumes 5% too small, on average. Its competing phases and elements may have used any of our builds. Put on one zero, their energies agreed within 0.13 meV per atom in nine of ten, but about one magnetic run in fifty ended in another state."}, "notes": ["The hull is built from a list of measured and predicted phases of these elements, in the same method. Most of those were relaxed by a learned potential and then loosely by DFT, which in a few left the potential's cell as it was.", "The formation energy leaves out zero-point energy, which matters with so much hydrogen, and in our tests those of compounds rich in N–H bonds lay 0.06 to 0.19 eV per atom below their measured enthalpies.", "An organic compound can lie far above the hull and still keep, since its bonds change only over high barriers.", "The groups are judged by their atoms' distances, and leave out bonds to metals.", "A label such as C1 counts that element's sites, in the structure's order.", "The formation energy is relative to hcp Cd, graphite, N₂ molecules, H₂ molecules and orthorhombic S₈.", "Our list of phases has no other structure of this formula, so none was compared.", "The gap in r²SCAN+rVV10 is typically 20 to 30% too narrow, by our tests."], "values": {"formation_energy_eV_per_atom": 0.029, "energy_above_hull_meV_per_atom": 239, "cohesive_energy_eV_per_atom": 4.94, "band_gap_eV": 1.39, "gap_is_direct": true, "least_direct_gap_eV": 1.39, "density_g_per_cm3": 1.82, "volume_Å3_per_atom": 12.37, "magnetic_order": "none", "covalent_groups_of_non_metals_per_formula_unit": {"C12H12N2": 1, "CNS": 4}, "dimensions_of_bonding": 1, "is_polar": false, "nearest_neighbours_Å": {"N–H": 1.03, "C–H": 1.08, "C–N": 1.17, "C–C": 1.35, "C–S": 1.63, "Cd–N": 2.3}, "neighbours": {"Cd": "4 N at 2.30 Å and 2 S at 2.75 Å [CdN₄S₂ octahedron]", "C1, C4 and C5": "1 H at 1.08 to 1.09 Å and 2 C at 1.35 to 1.45 Å (C–C–C 120 to 125°)", "C2 and C7": "1 N at 1.17 to 1.18 Å and 1 S at 1.63 Å (N–C–S 177°)", "C3": "3 C (2 at 1.40 and 1 at 1.45 Å)", "C6 and C8": "1 H at 1.08 Å, 1 N at 1.34 Å and 1 C at 1.37 Å (N–C–C 119 to 120°)", "N1 and N2": "1 C at 1.17 to 1.18 Å and 1 Cd at 2.30 Å (C–N–Cd 145 to 157°)", "N3": "1 H at 1.03 Å and 2 C at 1.34 Å (C–N–C 123°)", "H1, H2, H4, H5 and H6": "1 C at 1.08 to 1.09 Å", "H3": "1 N at 1.03 Å, facing 1 S at 2.46 Å (N–H···S 149°)", "S1": "1 C at 1.63 Å", "S2": "1 C at 1.63 Å and 1 Cd at 2.75 Å (C–S–Cd 97°)"}, "lowest_mixture_of_other_formulas": [{"formula": "C", "share_of_atoms": 0.359}, {"formula": "C3H6N6", "space_group": "P2_1/c", "share_of_atoms": 0.256, "formation_energy_eV_per_atom": -0.23}, {"formula": "(NH4)2S5", "space_group": "P2_1/c", "share_of_atoms": 0.192, "formation_energy_eV_per_atom": -0.3, "structure_is_from": "the Materials Project"}, {"formula": "(NH4)2S", "space_group": "Fm-3m", "share_of_atoms": 0.141, "formation_energy_eV_per_atom": -0.377, "structure_is_from": "OQMD"}, {"formula": "CdS", "space_group": "P6_3mc", "share_of_atoms": 0.051, "formation_energy_eV_per_atom": -0.786, "structure_is_from": "the Materials Project"}], "energy_above_that_mixture_meV_per_atom": 239}, "structure": {"cell": {"a": 5.861, "b": 11.292, "c": 14.74, "beta": 98.6}, "sites": [["Cd", "2a", 0, 0, 0], ["C", "4e", 0.046, 0.023, 0.5408], ["C", "4e", 0.0524, 0.6528, 0.6954], ["C", "4e", 0.2586, 0.5169, 0.0955], ["C", "4e", 0.3228, 0.0334, 0.6824], ["C", "4e", 0.4018, 0.6049, 0.0671], ["C", "4e", 0.4044, 0.14, 0.3749], ["C", "4e", 0.4911, 0.6421, 0.464], ["C", "4e", 0.4845, 0.0061, 0.2612], ["N", "4e", -0.0111, 0.5754, 0.6441], ["N", "4e", 0.3187, 0.6147, 0.4895], ["N", "4e", 0.3532, 0.0905, 0.2913], ["H", "4e", 0.0408, 0.5945, 0.9286], ["H", "4e", 0.2192, 0.1027, 0.706], ["H", "4e", 0.2098, 0.1209, 0.2491], ["H", "4e", 0.3635, 0.6474, 0.0009], ["H", "4e", 0.2869, 0.2072, 0.3925], ["H", "4e", 0.4301, 0.5262, 0.6924], ["S", "4e", 0.1379, 0.7544, 0.771], ["S", "4e", 0.2706, 0.1867, 0.0703]], "relaxed_in": "r²SCAN+rVV10", "before_relaxation": {"source": "a measured one from the Crystallography Open Database", "space_group": "P2_1/c", "cell": {"a": 5.865, "b": 11.593, "c": 15.295, "beta": 98.44}, "sites": [["Cd", "2a", 0, 0, 0], ["C", "4e", 0.0471, 0.0202, 0.5387], ["C", "4e", 0.064, 0.657, 0.6906], ["C", "4e", 0.2537, 0.5287, 0.0918], ["C", "4e", 0.3264, 0.0209, 0.6737], ["C", "4e", 0.3798, 0.621, 0.0668], ["C", "4e", 0.4344, 0.1606, 0.3781], ["C", "4e", 0.483, 0.6328, 0.4499], ["C", "4e", 0.4888, 0.0234, 0.2729], ["N", "4e", 0.0255, 0.5922, 0.6337], ["N", "4e", 0.3082, 0.6032, 0.4668], ["N", "4e", 0.374, 0.1116, 0.3002], ["H", "4e", 0.032, 0.588, 0.9365], ["H", "4e", 0.242, 0.082, 0.6938], ["H", "4e", 0.265, 0.135, 0.273], ["H", "4e", 0.33, 0.659, 0.009], ["H", "4e", 0.355, 0.217, 0.3909], ["H", "4e", 0.447, 0.505, 0.718], ["S", "4e", 0.1177, 0.7459, 0.7735], ["S", "4e", 0.2698, 0.1786, 0.0747]]}}, "measured": ["The calculation began from the structure of COD 7239193 (Jia et al., RSC Advances, 2013, doi:10.1039/c3ra43421d)."], "notes_on_the_results": {"notes": ["DFT reaches this structure both by itself and after a learned potential has taken the relaxation's first steps. No distortion of lower symmetry was looked for, except any that an order of spins or orbitals brings, so the crystal may be unstable against one.", "Its volume ends 6% smaller than in the measured structure from which it began. The calculation leaves out thermal and zero-point expansion.", "The strongest bonds, judged by their lengths, form chains and separate C₁₂H₁₂N₂ groups, and the shortest contact between those is C–H at 2.38 Å. Between atoms other than H it is C–C at 3.14 Å.", "No moments survive from a start with parallel spins.", "The band gap is direct, at the zone-boundary point k = (0.5, 0, 0). Here k is in the reciprocal axes of the conventional cell."]}, "run_times": {"relaxation_and_ground_state": ["The learned potential PET-MAD, first guess at the structure, which DFT may not use (78 atoms): 49 s on 4 vCPUs (AMD EPYC).", "r²SCAN+rVV10 single point, 2 runs (78 atoms, 12 k-points, spin-polarised): 24 to 26 s each on 16 vCPUs (AMD EPYC).", "r²SCAN+rVV10 relaxation, 3 runs (78 atoms): from 23 s (40 k-points, 2 steps) to 78 s (12 k-points, 14 steps) on 16 vCPUs (AMD EPYC), summing to 2.2 min.", "r²SCAN+rVV10 single point with band energies, 2 runs (78 atoms, 12 k-points): 24 s (bands at 18 k-points) and 26 s (bands at 35 k-points) on 16 vCPUs (AMD EPYC).", "Together these used 65 vCPU-minutes."]}}